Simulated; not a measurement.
{"formula": "BaZnGaF7", "space_group": "P2_1/c", "property": "point defect", "of": {"defect": "F vacancy", "site": ["F", "4e", 0.0152, 0.5209, 0.7254]}, "method": {"name": "DD-RSH-CAM supercell at one k-point, with the atoms held where r²SCAN left them after a search in PBEsol, and corrected for its size", "program": "VASP 6.6.1, with our DFT code for the band gap and the permittivities, and pydefect 0.10.1 for the correction", "known_error": "Seven anion vacancies' levels were 0.2 eV from measured ones on average."}, "notes": ["Only the nearest neighbours are listed, so longer bonds may be left out.", "In our tests on seven alkali halides, DD-RSH-CAM's gap was within 0.45 eV of the measured one in five, and 0.8 and 1.3 eV too wide in the two fluorides. So this gap may be too wide, and levels may lie nearer one edge or both than is given.", "The remaining notes are on the crystal's structure and ground state.", "The gap of a halide in r²SCAN is typically 25 to 35% too narrow, by our tests."], "caution": "Some of these results are doubtful; see the notes after them.", "values": {"host_band_gap_eV": 11.59, "stable_charges": [1, -1], "further_charges_may_be_stable": true, "transition_levels": [{"charges": "+1/-1", "above_valence_band_eV": 8.69, "below_conduction_band_eV": 2.9}]}, "structure": {"cell": {"a": 5.381, "b": 10.792, "c": 9.053, "beta": 94.91}, "sites": [["Ba", "4e", 0.2221, 0.1682, 0.0406], ["Zn", "4e", 0.1825, 0.5631, 0.1145], ["Ga", "4e", 0.31, 0.6204, 0.7388], ["F", "4e", 0.0152, 0.5209, 0.7254], ["F", "4e", 0.1106, 0.7329, 0.2096], ["F", "4e", 0.1509, 0.095, 0.5018], ["F", "4e", 0.2886, 0.5919, 0.5304], ["F", "4e", 0.3327, 0.6511, 0.9431], ["F", "4e", 0.4007, 0.2112, 0.7798], ["F", "4e", 0.4997, 0.5294, 0.2376]], "relaxed_in": "r²SCAN", "starting_structure": "a measured one from the Crystallography Open Database"}, "ground_state": {"method": "r²SCAN", "program": "our DFT code", "energy_above_hull_meV_per_atom": 0, "magnetic_order": "none"}, "notes_on_the_results": {"notes": ["Charges from +1 to −1 were calculated, in a supercell of 80 atoms whose images lie 10.1 Å apart. There, at one mean-value k-point, away from Γ, VASP relaxed ten defect structures with PBEsol, and then, with r²SCAN, the best at each charge that the defect held. A relaxation stops, often at its first step in the second functional, once it is predicted to gain under 4 meV more in the first or 8 meV in the second, and that gain is counted. One that runs out of steps may have up to 50 meV left. The size correction (after Kumagai and Oba) uses a static permittivity of 8.1 to 10.3 by axis. Of three sites it is on the one that is lowest at a charge of +1, by 0.01 and 0.28 eV in PBEsol. Its other charges were started only there, and on another site its levels may differ. Of the seven sites that F has, only three were calculated.", "VASP then ran DD-RSH-CAM on three of the defect's structures and on the perfect cell, with the atoms held. Those are the states that were stable in r²SCAN or might become so, and the hybrid hasn't tested any other charge. The valence-band top is the perfect cell's highest level, moved by r²SCAN's step from its k-point to the true top, and the gap of 11.6 eV is DD-RSH-CAM's by our DFT code. DD-RSH-CAM's share of exact exchange falls from 100% at short range to 42% at long range, which is the inverse of the crystal's electronic permittivity, and is half way between at 0.3 Å.", "As the Fermi level rises through the gap, the defect's charge seems to go from +1 to −1. (+1/−1) lies 8.69 eV above the valence-band top and 2.90 eV below the conduction-band bottom. It takes more than one electron at once (negative U), and there the charge 0 lies 0.47 eV higher.", "Counting from the valence-band top, the study from r²SCAN's energies, in HSE06's gap of 7.4 eV, has (+1/−1) at 5.32 eV. That puts (+1/−1) 2.08 eV below HSE06's conduction-band bottom.", "At a charge of +1, one F atom nearby moves 1.6 Å, to lie between two empty sites, and then has 1 Ga at 1.83 Å and 2 Ba at 2.70 Å. At a charge of −1, its nearest Ga (at first 1.91 Å away) moves about 0.4 Å inwards, and its nearest Zn (at first 2.08 Å away) moves about 0.8 Å inwards.", "At a charge of −1, DD-RSH-CAM leaves a force of 1.0 eV/Å, net of any in the perfect cell, on an atom, so that state might gain up to some tenths of an eV by relaxing.", "The study in r²SCAN has these doubts, which the hybrid hasn't tested. A separate search, for the crystal's doping limits, found this defect lower, with a formation energy at the valence-band top of 6.66 eV at a charge of −1, though perhaps on another site. So a stable charge or a level may be missing or wrong here."]}, "run_times": {"this_property": ["Our DFT code, r²SCAN DFPT permittivity and Born charges with their ground state (40 atoms, 24 k-points, further k-points of its own for the field's response): 61 s on 16 vCPUs (AMD EPYC).", "Our DFT code, RPA@r²SCAN dielectric matrix at one q-point with its ground state (40 atoms, 2 k-points, 2,185 empty bands, 100 eV screening cutoff): 2.8 min on 16 vCPUs (Intel Xeon).", "Our DFT code, DD-RSH-CAM single point (40 atoms, 12 k-points): 4.3 min on 16 vCPUs (Intel Xeon).", "Our DFT code, DD-RSH-CAM's screened stand-in single point with band energies (40 atoms, 12 k-points, bands at 1 k-point): 6.5 min on 16 vCPUs (Intel Xeon).", "Our DFT code, r²SCAN single point (40 atoms, 24 k-points): 7 s on 16 vCPUs (AMD EPYC 9R45).", "Our DFT code, HSE06 single point with band energies (40 atoms, 12 k-points, bands at 1 k-point): 6.2 min on 16 vCPUs (Intel Xeon).", "Our DFT code, r²SCAN single point with band energies (40 atoms, 40 k-points, bands at 4 k-points): 14 s on 16 vCPUs (AMD EPYC).", "Our DFT code, r²SCAN DFPT Γ-point phonons, permittivity and Born charges with their ground state (40 atoms, 24 k-points, further k-points of its own for the field's response): 2.0 min on 16 vCPUs (AMD EPYC).", "pydefect, finite-size charge corrections, 11 runs: 2 to 4 s each on 4 vCPUs (AMD EPYC), summing to 30 s.", "Its runs, timed or not, include those on the perfect crystal, and the semilocal search for the defect's structures."]}}